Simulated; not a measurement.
{"formula": "CaZn2P2", "space_group": "P-3m1", "property": "Bader charges", "method": {"name": "r²SCAN, with Bader's analysis of the density", "program": "our DFT code", "known_error": "In our tests on over 100 crystals, our DFT code's and VASP's mean charges of an element differed by 0.01 e in the median, and by about 0.3 e at most, in perchlorates, where our DFT code's match a calculation with all the electrons."}, "notes": ["A Bader charge is not an oxidation state: in a salt it's usually smaller, and in an alloy it also counts how the atoms share the space.", "Our own script averages the atoms' charges, and gives any maximum of the density on a bond between two like atoms of a non-metal or metalloid to those atoms.", "The remaining notes are on the crystal's structure and ground state.", "The gap in r²SCAN is typically 20 to 30% too narrow, by our tests."], "values": {"mean_charges_e": {"Ca": 1.45, "Zn": 0.64, "P": -1.36}, "mean_basin_volumes_Å3": {"Ca": 13.4, "Zn": 13.9, "P": 26.9}}, "structure": {"cell": {"a": 4.014, "c": 6.811}, "sites": [["Ca", "1a", 0, 0, 0], ["Zn", "2d", "1/3", "2/3", 0.3668], ["P", "2d", "1/3", "2/3", 0.7366]], "relaxed_in": "r²SCAN", "starting_structure": "a measured one from the Crystallography Open Database"}, "ground_state": {"method": "r²SCAN", "program": "our DFT code", "energy_above_hull_meV_per_atom": 0, "magnetic_order": "none"}, "run_times": {"this_property": ["Our DFT code, r²SCAN single point with Bader charges (5 atoms, 450 k-points): 8 s on 4 vCPUs (Intel Xeon)."]}}